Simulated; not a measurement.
{"formula": "HgCd4Se5", "space_group": "R3m", "property": "lattice thermal conductivity", "of": {"temperature_K": 600}, "method": {"name": "the phonons' Boltzmann equation with three-phonon, four-phonon and isotope scattering, and wave-like tunnelling between branches, on forces from r²SCAN+rVV10", "program": "The DFT code, phono3py 4.13 and FourPhonon 1.3, with our own scripts for the force constants", "known_error": "In our tests near 300 K, some in PBEsol, crystals that were too anharmonic for this method or had imaginary modes came out at 0.3 to 4 times the measured value."}, "notes": ["Hg and Cd are ordered here on sites with like surroundings, over which a real sample may mix them at random. The conductivity is the ordered model's. Scattering by disorder is left out, so the disordered alloy's may be several times lower, above all where it mixes unlike masses.", "An element's sites are numbered in the order in which the structure lists them.", "Wavevectors q are in the reciprocal axes of the conventional cell.", "The values leave out spin–orbit coupling."], "caution": "Some of these results are doubtful; see the notes after them.", "values": {"conductivity_W_per_m_K": null}, "structure": {"cell": {"a": 4.322, "c": 52.879}, "sites": [["Hg", "3a", 0, 0, 0], ["Cd", "3a", 0, 0, 0.1997], ["Cd", "3a", 0, 0, 0.4], ["Cd", "3a", 0, 0, 0.5995], ["Cd", "3a", 0, 0, 0.7999], ["Se", "3a", 0, 0, 0.0503], ["Se", "3a", 0, 0, 0.2497], ["Se", "3a", 0, 0, 0.45], ["Se", "3a", 0, 0, 0.6494], ["Se", "3a", 0, 0, 0.8499]], "relaxed_in": "r²SCAN+rVV10", "starting_structure": "a calculated one from the Alexandria database"}, "ground_state": {"method": "r²SCAN+rVV10", "program": "dft", "energy_above_hull_meV_per_atom": 7, "magnetic_order": "none"}, "notes_on_the_results": {"notes": ["The conductivity isn't settled, since in displacements as large as thermal motion's at 600 K the cubic forces are 35.4% of the harmonic ones, and we trust force constants of the lattice at rest only up to 30%. The fitted force constants give no imaginary phonon.", "Its phonons' widths are on average 13.4% of their frequencies, where we trust this perturbation theory only up to 8%. Without four-phonon scattering, whose calculated rates are unsure once they are so high, the mean width would be 5.0%. The solution itself came to 0.59 W/(m K), as a mean over directions. That and the figures below may be far off, and count as no values. In our tests, crystals that were too anharmonic mostly came out at 0.4 to 0.9 times their measured conductivities, but CuI at 4 times. The force constants were fitted to the forces in 142 randomly displaced supercells, with Born charges found by perturbation theory with r²SCAN.", "By direction, the solution came to 0.67 W/(m K) in the plane of a and b, and 0.42 along c.", "The heat capacity is 1.44 MJ/(m³ K). In displacements as large as classical thermal motion's, the cubic forces are 35% of the harmonic ones. The strongest bonds set that figure, which says little of a loosely held atom. Over all the modes, most of which carry little heat, the phonons' widths are on average 13.4% of their frequencies, and would be 5.0% without four-phonon scattering. Four-phonon collisions make 49% of the scattering of those that carry the heat.", "Half of the heat is carried by phonons below 40 cm⁻¹, and nine tenths below 99, in a spectrum that reaches 202. Half is carried by free paths of over 4.6 nm, in modes that hold 2.0% of the heat capacity. Half is carried by phonons that are faster than 1.5 km/s, and half by those that live longer than 2.7 ps. These medians follow whichever modes still carry the heat, so more scattering can raise them.", "By frequency, in steps of 20 cm⁻¹ from zero, the shares of the heat are 25, 23, 25, 9, 8 and 8%, with 2% above 120. By branch, counted from the lowest at each wavevector, the first 6 carry 10, 13, 2, 5, 6 and 3%, and the other 24 together 60%.", "These are the 8 modes with the largest shares of the heat on this mesh of 867 wavevectors, each with its number of equivalent wavevectors, its frequency, speed and lifetime, and their joint share: branch 2 at q = (1/17, 0, 0), ×6, 8 cm⁻¹, 1.5 km/s, 62 ps, 5.5%; branch 1 at q = (1/17, 0, 0), ×6, 7 cm⁻¹, 1.6 km/s, 40 ps, 3.9%; branch 12 at q = (1/17, 1/17, 1), ×12, 51 cm⁻¹, 2.9 km/s, 4.6 ps, 2.1%; branch 10 at q = (1/17, 1/17, 1), ×12, 39 cm⁻¹, 3.0 km/s, 3.1 ps, 1.7%; branch 11 at q = (2/17, 1/17, 1), ×12, 51 cm⁻¹, 2.9 km/s, 3.5 ps, 1.6%; branch 4 at q = (1/17, 0, 0), ×6, 19 cm⁻¹, 3.0 km/s, 4.6 ps, 1.6%; branch 2 at q = (0, 1/17, 1), ×6, 16 cm⁻¹, 1.9 km/s, 11 ps, 1.6%; branch 1 at q = (1/17, 1/17, 1), ×12, 15 cm⁻¹, 1.4 km/s, 12 ps, 1.4%. The modes nearest Γ also stand for the longer waves that the mesh misses, so their shares, and those of the lowest frequencies, depend on the mesh. The four-phonon rates are sampled at random, so the lifetime and share of a mode that is scattered mostly that way can be far off.", "It would be 124% higher without four-phonon scattering, the same with one isotope of each element, and 1% lower by relaxation times, which treat every collision as resisting the flow. The rise without four-phonon scattering is more than those collisions' share suggests, partly since it rests on modes with little other scattering, which are sampled coarsely. Tunnelling between modes gives 28% of it, or 0.17 W/(m K), which is left out of the shares of the heat above. Our own correction for the longest sound waves, which phono3py's mesh samples poorly, gives 5% of the conductivity. In grains of 100 nm, whose walls scatter every phonon, it is 0.55 W/(m K), or 93% as much. Of the heat in those grains, tunnelling aside, half is carried below 43 cm⁻¹ and nine tenths below 101, and the lowest three branches carry 21%. With the bulk crystal's tunnelling, the conductivity within such a grain is 0.62 W/(m K) along a, 0.62 along b and 0.39 along c. Tunnelling isn't calculated again for the mean values without four-phonon scattering, with one isotope of each element and in grains, but is held at 0.17 W/(m K).", "By the fitted force constants, the lowest optical mode at Γ is 18 cm⁻¹, moving the atoms mostly perpendicular to c, with 56% of its kinetic energy on Hg, 26% on Se (14% on Se4) and 19% on Cd; and the lowest mode of the waves that double the cell, at q = (0, 0, 3/2), is 11 cm⁻¹, moving the atoms mostly perpendicular to c, with 49% of its kinetic energy on Hg, 30% on Se (16% on Se4) and 21% on Cd (12% on Cd3). Under 40 cm⁻¹ the fit can be off by tens of cm⁻¹, and can hide a weak instability.", "At 600 K its phonons are strongly damped. Heat then also shifts their frequencies, which is left out, and can change the value by a third or more.", "A separate calculation of its harmonic spectrum, by frozen waves, found no imaginary mode at its own wavevectors.", "The remaining notes are on the crystal's structure and ground state.", "In r²SCAN+rVV10, a gap as narrow as this crystal's is often half the real one, or less."]}, "run_times": {"this_property": ["Drawing of randomly displaced supercells: 2 s on 4 vCPUs (AMD EPYC).", "r²SCAN+rVV10 single point, 146 runs: from 26 s (30 atoms, 36 k-points) to 1.9 min (50 atoms, 24 k-points) on 16 vCPUs (AMD EPYC), summing to 2.4 h.", "r²SCAN DFPT permittivity and Born charges with their ground state (10 atoms, 169 k-points, further k-points of its own for the field's response): 67 s on 16 vCPUs (AMD EPYC).", "phono3py and FourPhonon, phonon Boltzmann transport with three-phonon scattering and randomly sampled four-phonon processes, after a fit of force constants to given forces (10 atoms, 867 three-phonon q-points): 2.2 min on 16 vCPUs (AMD EPYC).", "Together these used 39 vCPU-hours."]}}